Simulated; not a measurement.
{"formula": "Sc8As3PS3", "space_group": "R-3m", "property": "relaxed structure and formation energy", "method": {"name": "r²SCAN", "program": "dft", "known_error": "On compounds other than oxides and halides in our tests, it missed measured formation enthalpies by 0.06 eV per atom and volumes by 1.6% on average. Its competing phases and elements may have used any of our builds. Put on one zero, their energies agreed within 0.13 meV per atom in nine of ten, but about one magnetic run in fifty ended in another state."}, "notes": ["A learned potential took the relaxation's first steps, and DFT finished it. No distortion of lower symmetry was looked for, except any that an order of spins or orbitals brings, so the crystal may be unstable against one.", "The hull is built from a list of measured and predicted phases of these elements, in the same method. Most of those were relaxed by a learned potential and then loosely by DFT, which in a few left the potential's cell as it was.", "In our tests the cohesive energies of 22 transition metals missed by 0.4 eV per atom on average, and a compound carries its elements' errors in proportion.", "The states at the Fermi level are averaged over about 0.1 eV.", "A label such as Sc1 counts that element's sites, in the structure's order.", "The formation energy is relative to hcp Sc (ferromagnetic in r²SCAN, unlike the real metal; the moments lower that metal by about 40 meV per Sc atom), black As (not its usual form), black P (measured enthalpies usually start from red P or else from white P, which lies higher) and orthorhombic S₈.", "Our list of phases has no other structure of this formula, so none was compared."], "values": {"formation_energy_eV_per_atom": -1.714, "energy_above_hull_meV_per_atom": 38, "cohesive_energy_eV_per_atom": 5.25, "band_gap_eV": 0.0, "states_at_fermi_level_per_eV_per_atom": 0.45, "unenhanced_sommerfeld_coefficient_mJ_per_K2_per_mol_of_atoms": 1.05, "density_g_per_cm3": 3.94, "volume_Å3_per_atom": 19.97, "magnetic_order": "none", "dimensions_of_bonding": 3, "is_polar": false, "nearest_neighbours_Å": {"Sc–P": 2.59, "Sc–S": 2.64, "Sc–As": 2.66}, "neighbours": {"Sc1": "3 S at 2.65 Å and 3 As at 2.66 Å [ScS₃As₃ octahedron]", "Sc2": "1 P at 2.59 Å, 2 S at 2.64 Å, 2 As at 2.67 Å and 12 Sc at 3.65 to 3.88 Å", "As": "6 Sc (2 at 2.66 and 4 at 2.67 Å)", "P": "6 Sc at 2.59 Å", "S": "6 Sc (4 at 2.64 and 2 at 2.65 Å)"}, "lowest_mixture_of_other_formulas": [{"formula": "Sc3PS2", "space_group": "Immm", "share_of_atoms": 0.4, "formation_energy_eV_per_atom": -2.025, "structure_is_from": "Alexandria"}, {"formula": "Sc3As2", "space_group": "Pnma", "share_of_atoms": 0.333, "formation_energy_eV_per_atom": -1.324, "structure_is_from": "the Materials Project"}, {"formula": "Sc3As2S", "space_group": "Immm", "share_of_atoms": 0.2, "formation_energy_eV_per_atom": -1.797, "structure_is_from": "OQMD"}, {"formula": "ScS", "space_group": "P6_3/mmc", "share_of_atoms": 0.067, "formation_energy_eV_per_atom": -2.123, "structure_is_by_analogy": true}], "energy_above_that_mixture_meV_per_atom": 38}, "structure": {"cell": {"a": 7.488, "c": 18.505}, "sites": [["Sc", "6c", 0, 0, 0.2501], ["Sc", "18h", 0.1637, 0.8363, 0.0802], ["As", "9d", 0.5, 0, 0.5], ["P", "3a", 0, 0, 0], ["S", "9e", 0.5, 0, 0]], "relaxed_in": "r²SCAN", "before_relaxation": {"source": "a calculated one from the Alexandria database", "space_group": "R-3m", "cell": {"a": 7.499, "c": 18.55}, "sites": [["Sc", "6c", 0, 0, 0.2507], ["Sc", "18h", 0.1641, 0.8359, 0.0799], ["As", "9d", 0.5, 0, 0.5], ["P", "3a", 0, 0, 0], ["S", "9e", 0.5, 0, 0]]}}, "notes_on_the_results": {"notes": ["Through its 3 As and 3 S, Sc1 shares edges with 12 Sc, and corners with 6 Sc (Sc–S/As–Sc 180°). Through its 2 As, 1 P and 2 S, Sc2 shares edges with 8 Sc, and corners with 9 Sc (Sc–S/As/P–Sc 92 to 180°).", "No lower state came from starting with parallel spins. The first, coarse run had moments, which died in the relaxation."]}, "run_times": {"relaxation_and_ground_state": ["The learned potential PET-MAD, first guess at the structure, which DFT may not use (15 atoms): 9 s on 4 vCPUs (Intel Xeon).", "r²SCAN single point, 4 runs (15 atoms): from 11 s (5×5×5 k-mesh, light settings) to 19 s (5×5×5 k-mesh, spin-polarised, light settings) on 4 vCPUs (AMD EPYC), summing to 64 s.", "r²SCAN single point (15 atoms, 7×7×7 k-mesh): 11 s on 16 vCPUs (AMD EPYC).", "r²SCAN relaxation, 2 runs (15 atoms, 5×5×5 k-mesh, spin-polarised, 4 steps): 16 to 17 s each on 16 vCPUs (AMD EPYC).", "r²SCAN single point with band energies (15 atoms, 196 k-points, bands at 101 k-points): 17 s on 16 vCPUs (AMD EPYC).", "Together these used 21 vCPU-minutes."]}}